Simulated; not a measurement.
{"formula": "CeYCu2Si2", "space_group": "P-3m1", "property": "Bader charges", "method": {"name": "r²SCAN, with Bader's analysis of the density", "program": "our DFT code", "known_error": "In our tests on over 100 crystals, our DFT code's and VASP's mean charges of an element differed by 0.01 e in the median, and by about 0.3 e at most, in perchlorates, where our DFT code's match a calculation with all the electrons."}, "notes": ["A Bader charge is not an oxidation state: in a salt it's usually smaller, and in an alloy it also counts how the atoms share the space.", "Our own script averages the atoms' charges, and gives any maximum of the density on a bond between two like atoms of a non-metal or metalloid to those atoms.", "Electrons between the atoms, as in an electride, count as an atom's unless the density has a maximum there.", "The remaining notes are on the crystal's structure and ground state.", "r²SCAN leaves the 4f electron of trivalent Ce at the Fermi level, which can make an insulator a metal. A partly filled 4f shell has several states in r²SCAN, and a calculation can end in one that is up to 0.1 eV per atom above the lowest.", "r²SCAN can give a metal moments that are too large, or that the real one lacks, and can choose the wrong order."], "caution": "The crystal's structure or ground state is in some doubt; see the notes after the results.", "structure": {"cell": {"a": 4.134, "c": 7.91}, "sites": [["Ce", "1a", 0, 0, 0], ["Y", "1b", 0, 0, 0.5], ["Cu", "2d", "1/3", "2/3", 0.2618], ["Si", "2d", "1/3", "2/3", 0.741]], "relaxed_in": "r²SCAN", "starting_structure": "a calculated one from the Open Quantum Materials Database"}, "values": {"mean_charges_e": {"Ce": 1.51, "Y": 1.76, "Cu": -0.59, "Si": -1.05}, "mean_basin_volumes_Å3": {"Ce": 21.1, "Y": 15.3, "Cu": 17.2, "Si": 23.1}}, "ground_state": {"method": "r²SCAN", "program": "our DFT code", "energy_above_hull_meV_per_atom": 0, "magnetic_order": "ferromagnetic", "kind_of_order_is_decided_in_this_method": false}, "notes_on_the_results": {"notes": ["The remaining notes are on the crystal's structure and ground state.", "The magnetic order is undecided, since the lowest states are too close to rank with confidence."]}, "run_times": {"this_property": ["Our DFT code, r²SCAN single point with Bader charges (6 atoms, 1,176 k-points, spin-polarised): 54 s on 16 vCPUs (Intel Xeon)."]}}